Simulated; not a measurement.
{"formula": "Ca2ScIr4Ge3", "space_group": "P-4m2", "property": "plasma frequency and Fermi velocity", "method": {"name": "r²SCAN", "program": "The DFT code and BoltzTraP2 26.3.1", "known_error": "In our tests on 28 metals, its plasma frequencies missed the measured ones by 13% in the median and were mostly too high, most of all in the magnets Fe and FeSn, at 1.7 and 2.6 times the measured."}, "notes": ["BoltzTraP2 interpolated the bands from 276 irreducible k-points. The sums over the Fermi surface are at 300 K, without spin–orbit coupling. The plasma frequency is Drude's, unscreened. All electrons are taken to have one mean free path λ, which isn't calculated. Correlations that make electrons heavier are left out."], "structure": {"cell": {"a": 4.129, "c": 10.85}, "sites": [["Ca", "2g", 0, 0.5, 0.2653], ["Sc", "1a", 0, 0, 0], ["Ir", "1c", 0.5, 0.5, 0.5], ["Ir", "1d", 0, 0, 0.5], ["Ir", "2g", 0, 0.5, 0.8534], ["Ge", "1b", 0.5, 0.5, 0], ["Ge", "2g", 0, 0.5, 0.6245]], "relaxed_in": "r²SCAN", "starting_structure": "a calculated one from the Alexandria database"}, "values": {"plasma_frequency_eV": 3.24, "rms_fermi_velocity_1e5_m_per_s": 4.36, "resistivity_times_mean_free_path_1e-16_ohm_m2": 20.9, "lowest_plasma_frequency_eV": 2.69, "highest_plasma_frequency_eV": 3.49, "resistivity_times_mean_free_path_along_best_axis_1e-16_ohm_m2": 17.7, "resistivity_times_mean_free_path_along_worst_axis_1e-16_ohm_m2": 32.9}, "ground_state": {"method": "r²SCAN", "program": "dft", "energy_above_hull_meV_per_atom": 25, "magnetic_order": "none"}, "notes_on_the_results": {"notes": ["The plasma frequency is 3.49 eV in the ab plane and 2.69 along c, with a root mean square of 3.24. On their own k-mesh, these sums have 0.39 states per eV and atom at the Fermi level.", "The resistivity times λ is 17.7 × 10⁻¹⁶ Ω m² in the ab plane and 32.9 along c, with a harmonic mean of 20.9."]}, "run_times": {"this_property": ["r²SCAN single point with band energies (10 atoms, 256 k-points, bands at 50 k-points): 32 s on 4 vCPUs (AMD EPYC).", "r²SCAN single point with band energies, 4 runs (10 atoms, 256 k-points): from 15 s (bands at 126 k-points) to 34 s (bands at 320 k-points) on 16 vCPUs (AMD EPYC), summing to 90 s.", "BoltzTraP2, band interpolation and Boltzmann transport, 3 runs (10 atoms): from 3 s (7 bands, 50 irreducible k-points) to 3 s (8 bands, 276 irreducible k-points) on 4 vCPUs (AMD EPYC), summing to 9 s.", "Together these used 27 vCPU-minutes."]}}